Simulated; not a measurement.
{"formula": "Cs2NaAmF6", "space_group": "Fm-3m", "property": "relaxed structure and formation energy", "method": {"name": "r²SCAN", "program": "dft", "known_error": "On compounds of Pa to Cm in our tests, with or without rVV10, it missed over 50 measured formation enthalpies by 0.07 to 0.08 eV per atom and 147 volumes by 2.2% on average."}, "notes": ["DFT took every step of the relaxation. No distortion of lower symmetry was looked for, except any that an order of spins or orbitals brings, so the crystal may be unstable against one.", "The values with spin–orbit coupling rest on a further run, with no atom moved and the spins started along c. All the others leave it out. With Pa to Cm we haven't tested the coupling's effect on the formation energy against measurement, and it can differ much between functionals and between programs.", "The hull is built from a list of measured and predicted phases of these elements, in the same method. Most of those were relaxed by a learned potential and then loosely by DFT, which in a few left the potential's cell as it was.", "In our tests the cohesive energies of Th to Cm missed by up to 1 eV per atom.", "The density takes Am's mass number as 243.", "Our list of phases has no other structure of this formula, so none was compared.", "Nearly all the compounds of Am from which the hull is built are copies of like elements' compounds, so a missing competing phase is likelier than usual.", "A partly filled 5f shell has several states in r²SCAN, and a calculation can end in one that is up to 0.1 eV per atom above the lowest, with another gap and another ranking of the magnetic orders. In our tests against measurement, r²SCAN bound trivalent americium too weakly, by about 0.8 eV for each Am atom, and tetravalent by 0.4. So it can make americium divalent where it really isn't.", "The moments on americium are the spins alone, without the orbital moment. In trivalent americium, the usual kind, the orbital moment cancels the spin, so americium may really have no moment.", "Americium has no stable isotope, so this crystal is radioactive.", "With spin–orbit coupling a gap in r²SCAN is usually too narrow, so it needn't be nearer the real one than the gap without.", "r²SCAN can choose the wrong magnetic order, or give one to a crystal that really has none."], "caution": "Some of these results are doubtful; see the notes after them.", "structure": {"cell": {"a": 9.174}, "sites": [["Cs", "8c", 0.25, 0.25, 0.25], ["Na", "4a", 0, 0, 0], ["Am", "4b", 0.5, 0.5, 0.5], ["F", "24e", 0.2519, 0, 0]], "relaxed_in": "r²SCAN", "before_relaxation": {"source": "a guess, made by putting other elements into another crystal's structure, with its cell estimated from like compounds, by learned potentials and a fit to DFT's volumes", "space_group": "Fm-3m", "cell": {"a": 9.122}, "sites": [["Cs", "8c", 0.25, 0.25, 0.25], ["Na", "4a", 0, 0, 0], ["Am", "4b", 0.5, 0.5, 0.5], ["F", "24e", 0.2509, 0, 0]]}}, "values": {"formation_energy_eV_per_atom": -3.373, "energy_above_hull_meV_per_atom": 13, "cohesive_energy_eV_per_atom": 4.37, "band_gap_eV": 0.84, "gap_is_direct": false, "least_direct_gap_eV": 0.85, "density_g_per_cm3": 5.56, "volume_Å3_per_atom": 19.3, "magnetic_order": "ferromagnetic", "kind_of_order_is_decided_in_this_method": false, "net_moment_μB_per_formula_unit": 6.0, "formation_energy_with_spin_orbit_eV_per_atom": -3.387, "band_gap_with_spin_orbit_eV": 0.63, "dimensions_of_bonding": 3, "is_polar": false, "nearest_neighbours_Å": {"Am–F": 2.28, "Na–F": 2.31, "Cs–F": 3.24}, "neighbours": {"Cs": "12 F at 3.24 Å [CsF₁₂ cuboctahedron]", "Na": "6 F at 2.31 Å [NaF₆ octahedron]", "Am": "6 F at 2.28 Å [AmF₆ octahedron]", "F": "1 Am at 2.28 Å, 1 Na at 2.31 Å and 4 Cs at 3.24 Å"}, "shortest_distances_of_other_pairs_Å": {"Cs–Na": 3.97, "Cs–Am": 3.97}, "lowest_mixture_of_other_formulas": [{"formula": "Cs2AmF5", "space_group": "Pnma", "share_of_atoms": 0.8, "formation_energy_eV_per_atom": -3.495, "structure_is_by_analogy": true}, {"formula": "NaF", "space_group": "Fm-3m", "share_of_atoms": 0.2, "formation_energy_eV_per_atom": -2.951, "structure_is_from": "the Materials Project"}], "energy_above_that_mixture_meV_per_atom": 13}, "notes_on_the_results": {"notes": ["The lowest orders that were compared lie within 1 meV per magnetic atom of each other, so in this method the crystal would order only below about 10 K, if at all, unless other pairs of spins couple more strongly.", "Through its 6 F, Na shares corners with 6 Am. Through its 6 F, Am shares corners with 6 Na. That count leaves out Cs.", "The formation energy is relative to bcc Cs, bcc Na, distorted double hcp Am (antiferromagnetic in r²SCAN, unlike the real metal) and F₂ molecules.", "The relaxed crystal is itself among the listed phases, one built by analogy with a form of Cs₂NaCeF₆.", "The magnetic order is undecided, since the lowest states are too close to rank with confidence.", "A distortion to a lower symmetry strains the crystal by up to 1.1% and shifts atoms by up to 0.04 Å, which is averaged out in the structure that is given.", "The band gap is indirect, from Γ to L. Both edges of the gap belong to the majority spin. The least direct gap within one spin lies at L. r²SCAN puts the filled 5f levels of americium too high and the empty ones too low, so the real gap may be much wider than r²SCAN's, as it was by 1.5 to 2 eV in our tests of three dioxides."]}, "run_times": {"relaxation_and_ground_state": ["r²SCAN single point, 12 runs (spin-polarised): from 14 s (10 atoms, 5×5×5 k-mesh, light settings) to 49 s (10 atoms, 8×8×8 k-mesh) on 4 vCPUs (Intel Xeon), summing to 5.2 min.", "r²SCAN single point, 6 runs (20 atoms, spin-polarised): from 20 s (96 k-points) to 54 s (256 k-points) on 16 vCPUs (Intel Xeon), summing to 2.9 min.", "r²SCAN relaxation, 3 runs (spin-polarised): from 26 s (10 atoms, 6×6×6 k-mesh, 4 steps) to 2.8 min (20 atoms, 96 k-points, 4 steps) on 16 vCPUs (Intel Xeon), summing to 4.2 min.", "r²SCAN single point with band energies, 2 runs (10 atoms, 6×6×6 k-mesh, spin-polarised): 14 s (bands at 25 k-points) and 26 s (bands at 92 k-points) on 16 vCPUs (Intel Xeon).", "r²SCAN single point with band energies (10 atoms, 4×4×4 k-mesh, bands at 15 k-points, spin-polarised): 30 s on 4 vCPUs (Intel Xeon).", "r²SCAN+SOC single point with band energies, 2 runs (10 atoms, 4×4×4 k-mesh): 2.0 min (bands at 15 k-points) and 4.8 min (with a search for the band edges over many further k-points) on 16 vCPUs (Intel Xeon).", "Together these used 4.3 vCPU-hours."]}}